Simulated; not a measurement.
{"formula": "Ba2ZnBi3", "space_group": "Pmm2", "property": "Bader charges", "method": {"name": "r²SCAN+rVV10, with Bader's analysis of the density", "program": "our DFT code", "known_error": "In our tests on over 100 crystals, our DFT code's and VASP's mean charges of an element differed by 0.01 e in the median, and by about 0.3 e at most, in perchlorates, where our DFT code's match a calculation with all the electrons."}, "notes": ["Sites are numbered by element in the order of the structure's list, and are given only where an element's atoms differ by 0.05 e or more.", "A Bader charge is not an oxidation state: in a salt it's usually smaller, and in an alloy it also counts how the atoms share the space.", "Our own script averages the atoms' charges, and gives any maximum of the density on a bond between two like atoms of a non-metal or metalloid to those atoms.", "Electrons between the atoms, as in an electride, count as an atom's unless the density has a maximum there.", "The values leave out spin–orbit coupling."], "values": {"mean_charges_e": {"Ba": 1.29, "Zn": -0.14, "Bi": -0.82}, "charges_of_unlike_sites_e": {"Bi1": -0.8, "Bi2": -0.7, "Bi3": -0.95}, "mean_basin_volumes_Å3": {"Ba": 31.1, "Zn": 25.8, "Bi": 44.2}}, "structure": {"cell": {"a": 4.667, "b": 4.971, "c": 9.513}, "sites": [["Ba", "1a", 0, 0, 0], ["Ba", "1c", 0.5, 0, 0.4948], ["Zn", "1b", 0, 0.5, 0.6649], ["Bi", "1b", 0, 0.5, 0.3785], ["Bi", "1d", 0.5, 0.5, 0.1446], ["Bi", "1d", 0.5, 0.5, 0.8083]], "relaxed_in": "r²SCAN+rVV10", "starting_structure": "a calculated one from the Alexandria database"}, "ground_state": {"method": "r²SCAN+rVV10", "program": "our DFT code", "energy_above_hull_meV_per_atom": 109, "magnetic_order": "none"}, "notes_on_the_results": {"notes": ["The remaining notes are on the crystal's structure and ground state.", "Spin–orbit coupling takes the ground state's density of states at the Fermi level from 0.54 to 0.68 per eV per atom."]}, "run_times": {"this_property": ["Our DFT code, r²SCAN+rVV10 single point with Bader charges (6 atoms, 432 k-points): 90 s on 4 vCPUs (Intel Xeon)."]}}